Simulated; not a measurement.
{"formula": "ScPd5P", "space_group": "P4/mmm", "property": "orbital make-up of the electronic states", "method": {"name": "r²SCAN, with Löwdin's projections of the states", "program": "our DFT code", "known_error": "In our tests on 61 crystals, our DFT code and VASP agreed within 0.05 eV on a centre and 1 point on a share nine times in ten, but another choice of orbitals often changes a share by 10 to 60% of itself, and typically moves a centre by 0.1 eV, or by 0.3 for an early metal's d and 0.7 for a metal's p."}, "notes": ["Our DFT code projects the states on free atoms' orbitals, made orthogonal by Löwdin's method, and our own script averages over energy, so counts and shares are approximate.", "A shell's centre is the mean energy of the middle 80% of its filled states, over all its element's atoms, and its marks are the means around their 10% and 90% points. Its count includes its share of the bonds, so a formally empty shell has one too.", "Energies are from the Fermi level, and states are counted down to −12 eV, or −17 for Sc 3d and P 3p. A shell may have gaps between its marks, so its centre is a mean and needn't be a level. Weight in a distant band can pull a mark far out, and the centre too.", "Densities of states are of both spins, and are converged to about 5%, except beside narrow peaks and in dips. Those at the Fermi level are averaged over about 0.1 eV, so beside a steep edge they take in its tail.", "The rest of the states lies in shells that aren't named, such as most elements' outer s, or in no orbital, as between the atoms. Most metals' empty p shells aren't projected on, so their neighbours' counts and shares take in part of that weight.", "The d shell of Sc is wide enough to take in part of the neighbours' states, so its weight in the filled states and at the Fermi level can be too high."], "values": {"filled_shells": {"Sc 3d": {"electrons_per_atom": 1.7, "centre_eV": -3.09, "lower_mark_eV": -5.0, "upper_mark_eV": -1.1}, "Pd 4d": {"electrons_per_atom": 9.2, "centre_eV": -3.55, "lower_mark_eV": -5.4, "upper_mark_eV": -1.8}, "P 3p": {"electrons_per_atom": 3.5, "centre_eV": -5.45, "lower_mark_eV": -7.0, "upper_mark_eV": -1.4}}, "states_at_the_fermi_level_per_eV_per_atom": 0.25, "mean_states_per_eV_per_atom_in_ranges_from_the_fermi_level": {"−1.5 to 0 eV": 0.39, "−0.3 to 0 eV": 0.21, "0 to 0.3 eV": 0.28, "0 to 1.5 eV": 0.39}, "shares_at_the_fermi_level_percent": {"Pd 4d": 47, "P 3p": 24, "Sc 3d": 7, "the rest": 23}, "states_at_the_fermi_level_per_eV_per_atom_of_its_element": {"Sc 3d": 0.12, "Pd 4d": 0.16, "P 3p": 0.4}}, "structure": {"cell": {"a": 3.949, "c": 6.888}, "sites": [["Sc", "1a", 0, 0, 0], ["Pd", "1c", 0.5, 0.5, 0], ["Pd", "4i", 0, 0.5, 0.2944], ["P", "1d", 0.5, 0.5, 0.5]], "relaxed_in": "r²SCAN", "starting_structure": "a calculated one from the Alexandria database"}, "ground_state": {"method": "r²SCAN", "program": "our DFT code", "energy_above_hull_meV_per_atom": 0, "magnetic_order": "none"}, "notes_on_the_results": {"notes": ["Within 1.5 eV of the Fermi level the density of states, per eV and atom and averaged over about 0.1 eV, is highest (0.99) at the lower end of that range. Within 1.5 eV of the Fermi level it is lowest (0.17) at −0.50 eV."]}, "run_times": {"this_property": ["Our DFT code, r²SCAN single point with density of states (7 atoms, 405 k-points, 2,890-point k-mesh for the density of states): 41 s on 4 vCPUs (AMD EPYC)."]}}